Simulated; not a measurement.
{"material": "A free film of rock salt (Fm-3m) MgO with (110) faces, 10 layers of cations thick, in a 2×2 cell, at its crystal's own lattice, with 5 × (HF taken up) on each face of the cell", "series": ["A free film of rock salt (Fm-3m) MgO with (110) faces, 10 layers of cations thick, in a 2×2 cell, at its crystal's own lattice, with both faces ended alike. What changes is the ending.", "A free film of rock salt (Fm-3m) MgO with (110) faces, 10 layers of cations thick, in a 2×2 cell, at its crystal's own lattice, with n × (HF taken up) on each face of the cell. What changes is the number n."], "method": "Plane-wave PAW DFT in VASP 6.6.1, with static nuclei and a 600 eV cutoff, on a neutral periodic film of Mg40O40F10H10 with 14 Å of vacuum and a dipole correction. It was cut from the crystal's r²SCAN+rVV10 structure (indexed on a cell of 4.187, 4.187 and 4.187 Å at 90.0°, 90.0° and 90.0°), with a face of 5.921 × 8.374 Å at 90.0°. Energies are on a 3×1 k-mesh that is shifted off Γ. Levels are on a 3×2 one with Γ, which can miss a band's edge, and so are HSE06's energies, as differences from r²SCAN+rVV10's. One-shot HSE06 is HSE06's energy and levels on r²SCAN+rVV10's orbitals, without self-consistency. There is no vibrational energy, substrate or electrode. The learned potential PET-MAD, with an electrostatic term of ours, relaxed 823 arrangements of a face on 1 cut of the crystal, with the inside held, and then 48 whole films. With its steps, r²SCAN+rVV10 relaxed 3 structures, and this is the lowest that keeps the phase. The others ended +0.01 and +0.02 eV from it. No larger cell was searched, and no other phase unless the film fell into it. Its cations were cut only as they can be in the face's smallest cell. Every atom was free, with no symmetry. The other functionals' values are single points on that structure and on its crystal's. By our own marks, a film keeps its phase if at most a twentieth of its middle layers' bonds break, as few are new, and as vectors they lie within 0.35 Å of the crystal's on average. A bond that moves by over 1.2 Å counts as broken.", "known_errors": ["We have no measured energy for this sort of ending.", "The crystals' ionisation energies in HSE06, one-shot or self-consistent, against 9 from photoemission on oxides and GaN: 7% off on average (our mark is 10%), and 3 are too large in size; the changes between them are 71% off (mark 50%), and 24 of 27 go the right way. This missed our marks.", "A search with twice the effort, from another seed, found a lower form, by over 0.02 J/m², in 3 of 34 films with an ending or moved ions that keep their phase. The largest gain was 0.09 J/m², or 8% of their mean surface energy.", "The records give the forms so found, but a film with no such start may have missed as much.", "With hydrogen on the faces, the levels depend on which of several nearly tied arrangements is lowest. In 33 of our first 94 watered films with several forms, those within 0.1 eV of each other differed by over 0.5 eV in the vacuum's step, and by up to 1.9 eV, or 30% of an ionisation energy.", "In PBEsol, Quantum ESPRESSO's energies for each area differ from VASP's by 1.1% on average, in 82 of our bare films.", "On average over the 12 of our bare MgO films that had both, one-shot HSE06 differs from self-consistent HSE06 by 0.3% in the energy for each area, +0.18 eV (+3.1%) in the ionisation energy and +0.05 eV (+1.3%) in the gap."], "doubts": ["Some of these results are doubtful; see the notes after them."], "thickness_at_the_crystal's_density_nm": 1.48, "r²SCAN+rVV10_phase": "Of the 144 bonds that its middle has as cut, it has broken 0, and it has made 0 new. As vectors they lie 0.01 Å from the crystal's. The coordination there is 6.0. So it keeps its phase.", "energies": {"about": "The film's energy over that of its crystal and the gases, for the area of its two faces, so it's their mean. The cell takes up 10 HF, as free molecules at 0 K.", "surface_energy_J_per_m2": {"r²SCAN+rVV10": -1.747, "r²SCAN": -1.796, "PBEsol": -1.597, "LDA": -1.918, "one-shot HSE06": -1.628}, "the_compound's_usual_phase": "rock salt (Fm-3m)", "the_film's_energy_over_that_phase's_crystal_and_the_gases_meV_per_cation": {"r²SCAN+rVV10": -270.3, "r²SCAN": -277.9, "PBEsol": -247.0, "LDA": -296.7, "one-shot HSE06": -251.8}, "coverage": "10.08 × (HF taken up) per nm²", "energy_of_the_change_from_the_bare_film_eV": {"for": "each (HF taken up)", "r²SCAN+rVV10": -2.755, "r²SCAN": -2.67, "PBEsol": -2.452, "LDA": -2.766, "one-shot HSE06": -2.499, "methods_agree_on_the_sign": "yes"}}, "r²SCAN+rVV10_stress": {"about": "The film's stress beyond its crystal's, as the mean of its two faces. It's positive where a face would shrink, and x is along the cell's first axis.", "surface_stress_N_per_m": {"xx": -2.11, "yy": -0.07, "xy": 0.0}}, "levels_eV": {"the_top's_vacuum_over_the_bottom's": {"r²SCAN+rVV10": -0.02, "r²SCAN": -0.02, "PBEsol": -0.02, "LDA": -0.02}, "about_the_edges": "Against the vacuum beside each face. The film's own edges are its last filled and first empty levels, wherever in the film they lie. The crystal's edges are those of the bulk, placed by the mean potential at the middle layers' cations, so they leave out surface states and confinement.", "the_film's_own_edges": {"r²SCAN+rVV10": {"top": {"ionisation_energy": 7.71, "electron_affinity": 1.97}, "bottom": {"ionisation_energy": 7.73, "electron_affinity": 1.99}, "gap": 5.74}, "one-shot HSE06": {"top": {"ionisation_energy": 8.63, "electron_affinity": 1.88}, "bottom": {"ionisation_energy": 8.64, "electron_affinity": 1.9}, "gap": 6.74}}, "the_crystal's_edges": {"r²SCAN+rVV10": {"top": {"ionisation_energy": 7.89, "electron_affinity": 2.14}, "bottom": {"ionisation_energy": 7.9, "electron_affinity": 2.16}, "gap": 5.75}, "one-shot HSE06": {"top": {"ionisation_energy": 8.67, "electron_affinity": 2.07}, "bottom": {"ionisation_energy": 8.68, "electron_affinity": 2.08}, "gap": 6.6}}, "change_in_the_crystal's_ionisation_energy_from_the_bare_film_as_the_faces'_mean": {"r²SCAN+rVV10": 2.08, "one-shot HSE06": 2.08, "methods_agree_on_the_sign": "yes"}}, "r²SCAN+rVV10_structure": {"about": "Coordinations are Hoppe's effective ones, with their weighted bond lengths. An anion's charge is Bader's, with its hydrogens'. A face's anions are those down to 1.2 Å under its outer layer of cations.", "space_group_within_0.05_A": "P1", "its_cut_leaves_two_like_faces": true, "the_crystal": {"coordination": 6.0, "bond_A": 2.093, "bader_charge_e": 1.67, "anions": ["4 O on 6 cations at 2.09 Å, -1.67 e"]}, "layers_of_cations_from_the_top": {"coordination": [5.3, 5.9, 6.0, 6.0, 6.0, 6.0, 6.0, 6.0, 5.9, 5.3], "bond_A": [2.015, 2.055, 2.095, 2.093, 2.094, 2.094, 2.093, 2.095, 2.055, 2.015], "bader_charge_e": [1.69, 1.67, 1.67, 1.67, 1.67, 1.67, 1.67, 1.67, 1.67, 1.69]}, "spacings_between_them_A": [1.614, 1.435, 1.502, 1.47, 1.489, 1.471, 1.502, 1.435, 1.614], "their_changes_from_the_crystal's_percent": [9.0, -3.1, 1.5, -0.7, 0.6, -0.7, 1.4, -3.0, 9.0], "each_face's_anions_and_any_foreign_ones_inside": {"top": ["3 F on 2 cations at 1.89 Å, -0.86 e", "2 F on 4 cations at 2.04 Å, -0.89 e", "1 OH on 2 cations at 1.93 Å, -0.80 e", "2 OH on 4 cations at 2.08 Å, -0.86 e", "1 OH2 on 0 cations, +0.04 e"], "bottom": ["3 F on 2 cations at 1.89 Å, -0.86 e", "2 F on 4 cations at 2.04 Å, -0.89 e", "1 OH on 2 cations at 1.93 Å, -0.80 e", "2 OH on 4 cations at 2.08 Å, -0.86 e", "1 OH2 on 0 cations, +0.04 e"]}, "cell_A": [[5.921, 0.0, 0.0], [0.0, 8.374, 0.0], [0.0, 0.0, 32.6]], "fractional_positions": {"H": "0.8837 0.6594 0.7852; 0.8454 0.8412 0.7806; 0.2512 0.9813 0.7721; 0.0022 0.7523 0.7321; 0.4462 0.2418 0.7294; 0.1973 0.5114 0.2703; 0.7517 0.0014 0.2676; 0.0012 0.7738 0.2277; 0.5936 0.9136 0.2191; 0.6316 0.0955 0.2148", "O": "0.9621 0.7600 0.7818; 0.2584 0.0225 0.7448; 0.0038 0.7512 0.7012; 0.4962 0.2536 0.7011; 0.7511 0.0021 0.6593; 0.7508 0.5009 0.6592; 0.2517 0.0016 0.6590; 0.2512 0.5018 0.6587; 0.5019 0.7517 0.6135; 0.0013 0.7516 0.6133; 0.5013 0.2514 0.6133; 0.0006 0.2514 0.6132; 0.7513 0.5015 0.5681; 0.7514 0.0014 0.5681; 0.2514 0.0014 0.5681; 0.2514 0.5015 0.5680; 0.0015 0.7515 0.5225; 0.5015 0.7515 0.5225; 0.5015 0.2514 0.5225; 0.0014 0.2514 0.5225; 0.7514 0.5015 0.4772; 0.2515 0.5015 0.4772; 0.7515 0.0014 0.4772; 0.2515 0.0014 0.4772; 0.0013 0.2515 0.4317; 0.0014 0.7515 0.4317; 0.5013 0.2514 0.4316; 0.5013 0.7515 0.4316; 0.7505 0.5017 0.3865; 0.2512 0.5015 0.3865; 0.7513 0.0014 0.3864; 0.2518 0.0014 0.3862; 0.0011 0.2514 0.3410; 0.0016 0.7516 0.3407; 0.5007 0.2523 0.3405; 0.5010 0.7511 0.3404; 0.2461 0.4999 0.2986; 0.7535 0.0024 0.2985; 0.0082 0.7318 0.2549; 0.7102 0.9948 0.2179", "F": "0.7543 0.5031 0.7438; 0.7526 0.0000 0.7438; 0.2530 0.4947 0.7430; 0.5035 0.7504 0.6985; 0.9992 0.2531 0.6976; 0.7492 0.5003 0.3021; 0.2535 0.0031 0.3013; 0.0028 0.2587 0.2568; 0.5023 0.7535 0.2560; 0.5040 0.2517 0.2559", "Mg": "0.0054 0.0055 0.7077; 0.5039 0.5033 0.7077; 0.0035 0.4991 0.7072; 0.5048 0.9972 0.7070; 0.7573 0.7512 0.6581; 0.2478 0.7513 0.6581; 0.7458 0.2515 0.6580; 0.2532 0.2518 0.6573; 0.0012 0.0019 0.6139; 0.5011 0.5024 0.6139; 0.5011 0.0007 0.6139; 0.0011 0.5010 0.6138; 0.2517 0.7514 0.5679; 0.7514 0.7515 0.5679; 0.7515 0.2514 0.5678; 0.2513 0.2514 0.5677; 0.0015 0.5015 0.5227; 0.5016 0.5014 0.5227; 0.0015 0.0013 0.5227; 0.5016 0.0014 0.5227; 0.2515 0.7514 0.4770; 0.7515 0.2513 0.4770; 0.7515 0.7515 0.4770; 0.2515 0.2514 0.4770; 0.0012 0.5015 0.4320; 0.5015 0.5015 0.4319; 0.5013 0.0014 0.4319; 0.0016 0.0014 0.4319; 0.7510 0.2520 0.3859; 0.2511 0.7523 0.3859; 0.2510 0.2506 0.3858; 0.7511 0.7511 0.3858; 0.0031 0.5013 0.3424; 0.4957 0.5016 0.3417; 0.9977 0.0018 0.3416; 0.5072 0.0019 0.3416; 0.2545 0.7561 0.2927; 0.7533 0.2543 0.2926; 0.2537 0.2501 0.2921; 0.7552 0.7479 0.2920"}}, "notes_on_the_results": {"doubts": ["Some of its molecules are on no cation, and can turn at little cost, so its levels and the vacuum's step are those of just one of many nearly tied arrangements."]}, "run_times": ["a search of the faces with the learned potential PET-MAD, 5 runs (20 to 100 atoms): 69 to 663 s each on 16 vCPUs (AMD EPYC).", "relaxations with the learned potential PET-MAD (100 atoms): 34 s on 8 vCPUs (Intel Xeon).", "a film's PBEsol single point in Quantum ESPRESSO (20 atoms): 116 s on 16 vCPUs (AMD EPYC).", "a crystal's PBEsol single point in Quantum ESPRESSO (2 atoms): 17 s on 8 vCPUs (AMD EPYC)."]}